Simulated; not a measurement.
{"formula": "HfZrO4", "space_group": "I4_1md", "property": "Seebeck coefficient against doping and temperature", "of": {"carriers": "holes"}, "method": {"name": "Boltzmann equation at a constant relaxation time, on r²SCAN's bands with spin–orbit coupling", "program": "The DFT code and BoltzTraP2 26.3.1", "known_error": "In our only tests with gaps over 1 eV in r²SCAN, on three oxides and TiCoSb, whose gaps reach 2.2 eV, it fell short of all 14 measured coefficients, typically by a third."}, "notes": ["BoltzTraP2 interpolated the bands from 234 k-points that symmetry leaves distinct, and misses further points near the edges by about 2 meV.", "Each mass is that of one parabolic band with as many holes and the same conductivity or Seebeck coefficient.", "The values without an axis are for grains of all orientations side by side.", "While one sign of carrier conducts, the coefficient depends on how the relaxation time changes with energy, and not on its length. The second set of values has scattering in proportion to the density of states, which in doped crystals missed measurements by more, nearly always falling short, and sometimes had the wrong sign.", "Doping only moves the Fermi level in the static crystal's bands, which is crude at 10²¹ per cm³. Phonon drag and polarons are left out, and whether the crystal can be so doped or so heated isn't calculated.", "The remaining notes are on the crystal's structure and ground state.", "The gap in r²SCAN is typically 20 to 30% too narrow, by our tests."], "caution": "Some of these results are doubtful; see the notes after them.", "structure": {"cell": {"a": 6.863, "c": 6.478}, "sites": [["Hf", "4a", 0, 0, 0], ["Zr", "4a", 0, 0, 0.5], ["O", "8b", 0, 0.1942, 0.7518], ["O", "8b", 0, 0.195, 0.2479]], "relaxed_in": "r²SCAN", "starting_structure": "a calculated one from the Alexandria database"}, "values": {"net_doping_per_cm3": [1e+18, 1e+19, 1e+20, 1e+21], "seebeck_coefficient_microvolt_per_K": {"300 K": [582, 385, 195, 58], "600 K": [671, 473, 278, 111], "900 K": [730, 532, 336, 160]}, "seebeck_coefficient_with_scattering_by_density_of_states_microvolt_per_K": {"300 K": [534, 337, 155, 32], "600 K": [621, 423, 230, 67], "900 K": [670, 472, 276, 98]}, "seebeck_coefficient_by_axis_microvolt_per_K": {"a": {"300 K": [582, 384, 194, 58], "600 K": [671, 473, 278, 111], "900 K": [729, 531, 335, 159]}, "c": {"300 K": [584, 387, 197, 59], "600 K": [673, 475, 280, 113], "900 K": [732, 534, 338, 162]}}, "conductivity_over_relaxation_time_1e18_per_ohm_m_s": {"300 K": [0.014, 0.14, 1.4, 13], "600 K": [0.014, 0.14, 1.3, 13], "900 K": [0.013, 0.13, 1.3, 12]}, "conductivity_over_relaxation_time_by_axis_1e18_per_ohm_m_s": {"a": {"300 K": [0.015, 0.15, 1.4, 13], "600 K": [0.014, 0.14, 1.4, 13], "900 K": [0.013, 0.13, 1.3, 12]}, "c": {"300 K": [0.013, 0.13, 1.3, 12], "600 K": [0.013, 0.13, 1.3, 12], "900 K": [0.012, 0.12, 1.2, 12]}}, "fermi_level_below_the_valence_band_top_eV": {"300 K": [-0.11, -0.05, 0.02, 0.17], "600 K": [-0.28, -0.16, -0.03, 0.16], "900 K": [-0.46, -0.28, -0.1, 0.13]}, "conductivity_mass_in_electron_masses": {"300 K": [2.0, 2.0, 2.0, 2.2], "600 K": [2.1, 2.1, 2.1, 2.2], "900 K": [2.2, 2.2, 2.2, 2.3]}, "seebeck_mass_in_electron_masses": {"300 K": [2.0, 2.0, 2.0, 2.0], "600 K": [2.0, 2.0, 2.0, 2.1], "900 K": [2.1, 2.1, 2.1, 2.2]}, "highest_power_factor_over_relaxation_time_1e10_W_per_m_K2_s": {"300 K": 5.8, "600 K": 16, "900 K": 31}, "doping_at_that_power_factor_per_cm3": {"300 K": 2e+20, "600 K": 7e+20, "900 K": 1e+21}, "seebeck_coefficient_at_that_power_factor_microvolt_per_K": {"300 K": 139, "600 K": 129, "900 K": 160}, "gap_of_these_bands_eV": 4.35}, "ground_state": {"method": "r²SCAN", "program": "dft", "energy_above_hull_meV_per_atom": 52, "magnetic_order": "none"}, "notes_on_the_results": {"notes": ["The bands have a gap of 4.35 eV, against a gap of 4.34 eV without spin–orbit coupling.", "Within 0.3 eV of their top, the valence bands have maxima at Γ (one valley).", "The highest power factor is sought among the dopings of 10¹⁷ to 10²¹ per cm³ that give the coefficient the carriers' own sign, and leave the Fermi level within 0.5 eV of the gap. At 900 K it is still rising at one of those limits.", "The remaining notes are on the crystal's structure and ground state.", "Another structure of this formula, one from the Materials Project in space group I4_1md too but with its atoms arranged differently, lies 14 meV per atom below the crystal."]}, "run_times": {"this_property": ["r²SCAN+SOC single point with band energies, 3 runs (12 atoms, 4×4×4 k-mesh): from 22 s (bands at 36 k-points) to 33 s (bands at 108 k-points) on 16 vCPUs (AMD EPYC), summing to 87 s.", "BoltzTraP2, band interpolation and Boltzmann transport (12 atoms, 28 bands, 234 irreducible k-points): 11 s on 4 vCPUs (Intel Xeon).", "BoltzTraP2, band interpolation and search for valleys (12 atoms, 28 bands, 234 irreducible k-points): 4 s on 4 vCPUs (Intel Xeon).", "Together these used 24 vCPU-minutes."]}}